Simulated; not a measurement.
{"material": "amorphous Hf₆₁Y₃₁Si₈ oxynitride with 8% N", "family": "amorphous high-κ oxides", "design": {"base": "Hf", "second": "Y", "second_percent": 31, "third": "Si", "third_percent": 8, "fourth": null, "fourth_percent": 0, "nitrogen": 8}, "nominal_atomic_percent": {"Hf": 21.99, "N": 5.12, "O": 58.84, "Si": 2.88, "Y": 11.18}, "method": "One cell of this glass, which learned potentials quenched from the melt and DFT then relaxed. One cell's values scatter about the glass's. Springs kept the hot anions from pairing. So fast a quench leaves more disorder than a real glass has, and the composition may really crystallise or unmix. VASP then calculated the cells in r²SCAN+rVV10 at one k-point, without spin. A cell counts as relaxed if no force is over 0.15 eV/Å. A learned potential proposes how the ions follow a strain or a field, and directions in which it slides are pinned. That can leave one cell's modulus a fifth too high. The moduli are Voigt's averages, an upper bound. Neighbours are counted within 1.32 times the cation's usual distance to its three nearest anions, and their means are over the cations. The mean bond length averages each kind of bond's median. The formation energy is from the elements' crystals and molecules, whose runs had their own cutoff and k-meshes, with no correction. The electrons' responses are plain r²SCAN's. The spectrum is of independent electrons on a finer mesh, with the empty bands raised by HSE06's shift. Tauc's line is fitted where α is 30,000 to 200,000 per cm, and no gap is given where it ends well below the cells' lowest transitions. The index is at 633 nm, from ε∞ in a finite field, with that spectrum's dispersion.", "check_against_measurements": {"summary": "Against measurements on dense films and bulk glasses of oxides and oxynitrides, this method's mean error, and its root-mean-square error in a change, were: density 1% low and 5% (45 cases); Young's modulus 18% low and 21% (29 cases); index 1% high and 3% (34 cases); dielectric constant κ 3% low and 37% (76 cases); Tauc gap 13% low and 23% (31 cases, and 1 with no value). Over amorphous materials of all sorts, they were 1% high and 2% for 50 bond lengths, and 1% high and 13% for 53 coordination numbers. No formation energy or thermal conductivity was compared.", "properties": {"density": {"bar": "met", "least_change_taken_as_resolved": "12%"}, "Young's modulus": {"bar": "missed, with an error in a change of 21% (23% among films), against a bar of 11% and 64% for predicting no change", "least_change_taken_as_resolved": "26%"}, "refractive index": {"bar": "missed, with an error in a change of 4.1% among films, against a bar of 3.5% and 19% for predicting no change", "least_change_taken_as_resolved": "7%"}, "dielectric constant κ": {"bar": "missed, with an error in a change of 37% (45% among films), against a bar of 15% and 90% for predicting no change", "least_change_taken_as_resolved": "57%"}, "Tauc gap": {"bar": "missed, with an error in a change of 23%, against a bar of 9% and 39% for predicting no change", "least_change_taken_as_resolved": "26%"}, "mean bond length": {"bar": "missed, with an error in a change of 2.7% among films, against a bar of 2% and 22% for predicting no change", "least_change_taken_as_resolved": "4%"}, "mean coordination number": {"bar": "missed, with an error in a change of 13% (15% among films), against a bar of 10% and 69% for predicting no change", "least_change_taken_as_resolved": "17%"}}}, "atoms_in_the_cell": {"Hf": 21, "N": 5, "O": 57, "Si": 3, "Y": 11}, "density_g_per_cm3": 7.497, "youngs_modulus_gpa": 121.869, "mean_coordination": 6.057, "mean_bond_length_angstrom": 2.159, "formation_energy_ev_per_atom": -3.512, "bulk_modulus_gpa": 120.092, "shear_modulus_gpa": 45.785, "failures": [], "structure_from_the_learned_potential": {"cubic_cell_side_angstrom": 10.881, "positions_angstrom": {"Hf": [[8.098, 6.648, 6.856], [2.704, 10.495, 4.914], [10.013, 2.041, 1.79], [5.865, 9.284, 3.716], [8.169, 1.283, 9.915], [7.914, 9.788, 6.946], [1.703, 3.462, 3.218], [4.973, 1.486, 7.929], [8.643, 9.711, 0.978], [10.858, 8.726, 5.469], [4.065, 4.783, 1.495], [3.353, 1.035, 2.256], [0.768, 9.365, 2.355], [2.483, 10.654, 8.072], [9.725, 4.036, 9.088], [2.087, 7.65, 7.875], [6.187, 3.961, 9.752], [10.359, 10.402, 8.419], [5.162, 10.76, 10.361], [4.986, 8.959, 6.815], [4.688, 5.244, 7.198]], "N": [[9.425, 5.824, 8.111], [1.702, 9.454, 6.467], [3.462, 0.88, 9.521], [7.902, 3.267, 8.959], [3.578, 0.682, 6.565]], "O": [[2.283, 1.573, 4.186], [2.593, 4.325, 10.734], [8.322, 3.557, 1.495], [2.611, 10.155, 2.676], [5.404, 3.551, 0.694], [3.636, 8.919, 8.387], [3.777, 3.042, 2.723], [7.395, 9.557, 2.543], [4.051, 9.011, 4.94], [6.704, 3.273, 4.092], [7.127, 5.459, 0.158], [5.79, 5.767, 8.889], [0.869, 0.995, 8.305], [8.217, 1.111, 1.179], [4.245, 6.553, 0.474], [4.496, 8.166, 2.56], [8.903, 5.326, 5.374], [4.007, 4.569, 5.443], [0.937, 9.051, 8.958], [0.108, 3.976, 2.176], [5.774, 10.449, 8.143], [0.638, 10.291, 4.275], [10.383, 8.272, 1.106], [8.14, 7.99, 10.823], [2.112, 7.954, 1.344], [5.22, 5.462, 2.903], [0.985, 3.638, 5.02], [6.615, 5.241, 6.4], [4.765, 0.515, 3.759], [1.223, 6.558, 9.683], [3.998, 7.108, 6.594], [6.452, 9.944, 5.578], [4.502, 8.964, 0.112], [6.117, 1.708, 9.751], [2.395, 5.365, 2.784], [9.165, 8.718, 8.202], [8.842, 8.172, 5.727], [1.566, 1.893, 1.512], [7.112, 10.324, 10.517], [0.98, 4.005, 8.811], [8.44, 0.533, 8.065], [9.924, 3.074, 6.998], [0.379, 7.788, 3.657], [8.765, 6.007, 2.313], [6.152, 7.42, 4.521], [10.371, 10.814, 1.843], [4.7, 3.503, 8.32], [10.154, 2.397, 10.456], [9.859, 10.478, 6.296], [6.671, 8.051, 7.576], [9.777, 1.987, 3.756], [0.806, 7.011, 6.449], [9.672, 10.636, 10.218], [2.919, 5.657, 8.262], [9.786, 5.323, 0.004], [5.019, 0.803, 1.219], [6.124, 2.046, 6.433]], "Si": [[3.716, 7.965, 1.153], [1.972, 5.136, 9.471], [8.473, 5.105, 0.998]], "Y": [[4.631, 2.489, 4.893], [0.25, 6.256, 1.998], [10.848, 4.988, 6.292], [6.582, 2.26, 2.13], [7.826, 3.325, 6.305], [1.598, 2.213, 10.136], [6.212, 7.412, 10.206], [7.203, 5.554, 3.86], [0.05, 1.534, 5.417], [10.003, 7.449, 9.795], [3.977, 6.657, 4.286]]}}, "structure_relaxed_by_dft": {"cubic_cell_side_angstrom": 10.866, "positions_angstrom": {"Hf": [[8.066, 6.619, 6.836], [2.723, 10.469, 4.897], [9.989, 2.042, 1.798], [5.847, 9.283, 3.712], [8.141, 1.29, 9.91], [7.908, 9.768, 6.937], [1.694, 3.451, 3.218], [4.962, 1.488, 7.919], [8.642, 9.699, 0.978], [10.864, 8.707, 5.476], [4.054, 4.772, 1.499], [3.333, 1.028, 2.232], [0.751, 9.356, 2.375], [2.461, 10.623, 8.071], [9.703, 4.011, 9.055], [2.123, 7.627, 7.86], [6.173, 3.967, 9.736], [10.32, 10.407, 8.43], [5.155, 10.743, 10.342], [4.983, 8.954, 6.807], [4.686, 5.232, 7.187]], "N": [[9.39, 5.818, 8.11], [1.774, 9.382, 6.428], [3.431, 0.88, 9.515], [7.877, 3.25, 8.946], [3.569, 0.677, 6.547]], "O": [[2.287, 1.572, 4.157], [2.573, 4.325, 10.741], [8.307, 3.55, 1.483], [2.601, 10.132, 2.653], [5.41, 3.557, 0.698], [3.653, 8.91, 8.391], [3.762, 3.03, 2.704], [7.381, 9.559, 2.537], [4.067, 8.981, 4.93], [6.689, 3.268, 4.077], [7.125, 5.464, 0.143], [5.814, 5.781, 8.843], [0.855, 1.005, 8.249], [8.199, 1.107, 1.18], [4.237, 6.538, 0.474], [4.494, 8.146, 2.56], [8.9, 5.319, 5.368], [3.988, 4.563, 5.428], [0.957, 9.079, 8.905], [0.098, 3.969, 2.177], [5.773, 10.445, 8.131], [0.64, 10.283, 4.289], [10.365, 8.276, 1.113], [8.139, 7.976, 10.811], [2.095, 7.926, 1.36], [5.208, 5.458, 2.902], [0.988, 3.628, 5.026], [6.598, 5.201, 6.36], [4.739, 0.488, 3.746], [1.235, 6.572, 9.677], [3.994, 7.1, 6.595], [6.45, 9.936, 5.567], [4.47, 8.964, 0.121], [6.089, 1.712, 9.746], [2.395, 5.354, 2.789], [9.153, 8.719, 8.212], [8.842, 8.159, 5.739], [1.545, 1.889, 1.502], [7.096, 10.293, 10.504], [0.985, 4.02, 8.775], [8.422, 0.535, 8.064], [9.905, 3.071, 7.003], [0.385, 7.765, 3.671], [8.767, 6.003, 2.304], [6.155, 7.41, 4.527], [10.342, 10.808, 1.866], [4.682, 3.507, 8.313], [10.131, 2.392, 10.444], [9.871, 10.46, 6.316], [6.67, 8.051, 7.553], [9.781, 1.988, 3.781], [0.794, 6.998, 6.473], [9.658, 10.645, 10.234], [2.944, 5.651, 8.274], [9.788, 5.308, 10.862], [5.016, 0.796, 1.217], [6.1, 2.058, 6.418]], "Si": [[3.703, 7.951, 1.154], [1.971, 5.142, 9.468], [8.471, 5.102, 0.984]], "Y": [[4.603, 2.476, 4.884], [0.264, 6.252, 1.98], [10.846, 4.983, 6.303], [6.559, 2.246, 2.123], [7.824, 3.289, 6.199], [1.578, 2.216, 10.107], [6.212, 7.421, 10.177], [7.189, 5.561, 3.839], [0.08, 1.531, 5.462], [9.994, 7.429, 9.77], [3.958, 6.65, 4.289]]}}, "run_times": ["melt and quench on the learned potential PET-MAD-S 1.6 (with VASP's single points, to correct its pressure), 6 runs (97 to 100 atoms): 4,860 to 9,327 s each on 4 vCPUs (AMD EPYC, Intel Xeon).", "r²SCAN+rVV10 relaxation in VASP, 6 runs (97 to 100 atoms): 316 to 984 s each on 16 vCPUs (AMD EPYC, Intel Xeon).", "r²SCAN response to a field in VASP, 4 runs (97 to 100 atoms): 1,032 to 2,131 s each on 16 vCPUs (AMD EPYC, Intel Xeon).", "r²SCAN+rVV10 force constants in VASP, 4 runs (97 to 100 atoms): 682 to 1,213 s each on 16 vCPUs (AMD EPYC, Intel Xeon).", "r²SCAN+rVV10 elastic constants in VASP, 5 runs (97 to 100 atoms): 964 to 1,783 s each on 16 vCPUs (AMD EPYC, Intel Xeon).", "HSE06 levels in VASP, 4 runs (97 to 100 atoms): 280 to 319 s each on 16 vCPUs (AMD EPYC, Intel Xeon).", "r²SCAN optical spectrum in VASP, 4 runs (97 to 100 atoms): 580 to 1,190 s each on 16 vCPUs (AMD EPYC).", "r²SCAN+rVV10 elastic constants in VASP, with no result: 866 s on 16 vCPUs (AMD EPYC)."]}